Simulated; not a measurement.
{"formula": "BaAl(BO3)F2", "space_group": "P-62c", "property": "point defect", "of": {"defect": "B vacancy"}, "method": {"name": "r²SCAN supercell at one k-point, searched from several starting structures in PBEsol, corrected for its size, and set against HSE06's band edges", "program": "VASP 6.6.1, with our DFT code for the band edges and the permittivity, our DFT code for the search for higher spins, and pydefect 0.10.1 for the correction"}, "notes": ["Charges from +3 to −3 were calculated, in a supercell of 64 atoms whose images lie 9.8 Å apart. There, at one mean-value k-point, away from Γ, VASP relaxed 34 defect structures with PBEsol, and then, with r²SCAN, the best at each charge that the defect held. A relaxation stops, often at its first step in the second functional, once it is predicted to gain under 4 meV more in the first or 8 meV in the second, and that gain is counted. One that runs out of steps may have up to 50 meV left. The size correction (after Kumagai and Oba) uses a static permittivity of 8.7 to 9.3 by axis.", "At a charge of −1 or above, the vacancy's holes can bond the anions around it in many ways. So further starting structures brought those anions together, or moved one towards the empty site. The most promising new structures, if any, were also relaxed in r²SCAN, and count where it finds them clearly lower. A still lower one isn't ruled out.", "The remaining notes are on the crystal's structure and ground state.", "The gap in r²SCAN is typically 20 to 30% too narrow, by our tests."], "caution": "Some of these results are doubtful; see the notes after them.", "values": {"host_band_gap_eV": 8.3, "stable_charges": null, "transition_levels": [{"charges": "+2/+1", "above_valence_band_eV": 1.7, "below_conduction_band_eV": 6.6}, {"charges": "+1/-1", "above_valence_band_eV": 2.99, "below_conduction_band_eV": 5.31}, {"charges": "-1/-2", "above_valence_band_eV": 4.12, "below_conduction_band_eV": 4.18}, {"charges": "-2/-3", "above_valence_band_eV": 4.45, "below_conduction_band_eV": 3.85}], "formation_energy_with_fermi_level_at_valence_band_top_eV": {"+2": 0.39, "+1": 2.09, "0": 5.28, "-1": 8.07, "-2": 12.19, "-3": 16.64}, "formation_energy_with_fermi_level_in_mid_gap_eV": 3.88, "growth_for_these_energies": {"favours_the_defect": "most", "chemical_potentials_from_elements_at_0_K_eV": {"B": -5.14}, "in_equilibrium_with": ["O₂ gas at 1000 K and 1 bar", "solid BaF₂ from the Materials Project", "solid Al₂O₃ from the Materials Project"]}, "opposite_growth": {"chemical_potentials_from_elements_at_0_K_eV": {"B": -0.14}, "in_equilibrium_with": ["solid BaF₂ from the Materials Project", "solid Al₂O₃ from the Materials Project", "solid B₆O from the Materials Project"], "adds_to_formation_energy_eV": 5.0}, "unpaired_electrons": {"+2": 1, "+1": 0, "-1": 0, "-2": 1, "-3": 0}, "capture_of_a_carrier": {"charge_before": -1, "captures": "electron", "zero_phonon_line_eV": 4.18, "relaxation_energy_eV": 4.26, "mean_phonon_energy_meV": 82, "huang_rhys_factor": null, "classical_barrier_to_nonradiative_capture_eV": 0.0, "emission_peak_if_radiative_eV": null, "emission_width_at_300_K_eV": null}}, "structure": {"cell": {"a": 4.887, "c": 9.372}, "sites": [["Ba", "2a", 0, 0, 0], ["Al", "2c", "1/3", "2/3", 0.25], ["B", "2d", "2/3", "1/3", 0.25], ["O", "6h", 0.3829, 0.0555, 0.25], ["F", "4f", "1/3", "2/3", 0.0538]], "relaxed_in": "r²SCAN", "starting_structure": "a calculated one from the Materials Project"}, "ground_state": {"method": "r²SCAN", "program": "our DFT code", "energy_above_hull_meV_per_atom": 0, "magnetic_order": "none"}, "notes_on_the_results": {"notes": ["Aligned by the mean electrostatic potential, HSE06's valence-band top lies 0.91 eV below r²SCAN's, and its conduction-band bottom 0.21 eV above r²SCAN's, whose gap is 7.18 eV with the supercell's settings. Unless it is said below, a deep level stays put while those edges move, so its depth changes by that edge's shift.", "The level (+1/−1) takes more than one electron at once (negative U), and there the charge 0 lies 0.20 eV higher.", "At a charge of −3, its 3 nearest O (at first 1.37 Å away) move about 0.2 Å outwards. At a charge of −2, with one unpaired electron and 92% of the atoms' spin on two O, one Al atom nearby moves 1.0 Å towards the site, and then has 3 O at 1.78 to 1.95 Å and 2 F at 1.80 Å, while one other Al atom moves 0.6 Å towards the site. At a charge of −1, one Al atom nearby moves 1.2 Å towards the site, and then has 3 O at 1.74 to 1.97 Å and 2 F at 1.76 Å, and two O have formed a bond of 1.52 Å. At a charge of +1, one O atom nearby moves 1.9 Å, into the empty site, and then has 2 O at 1.45 Å. At a charge of +2, with one unpaired electron and 95% of the atoms' spin on three O, one O atom nearby moves 1.3 Å, into the empty site, and then has 2 O at 1.33 to 1.36 Å.", "Where a closed shell's last filled and first empty orbitals lay close in energy and were at least partly localised, our DFT code relaxed it in r²SCAN both without spin and as a triplet. For the charge of +3, where they lay 0.04 eV apart, the triplet puts a hole into the valence band, and so isn't counted as a state of the defect; its total energy is 0.21 eV lower than the closed shell's. With the true, wider gap the defect might hold such a triplet, so the spin at +3 is unsure in r²SCAN. No state with opposed spins and no net moment was sought.", "For the charge of +3 the higher spin is passed over only for how its spread carriers are counted. With the true, wider gap the defect might hold them otherwise than in r²SCAN, and that spin might then be the lower. So the energy at a charge of +3 turns on that, and isn't settled. That leaves the list of stable charges unsettled.", "At a charge of −1 the defect can capture an electron from the conduction-band bottom, which frees 4.18 eV. The atoms then move, and give 4.26 eV to phonons, which is more than that, so it gives off no light. Of that relaxation, 0.49 eV is the correction for the cell's size, mostly for the ions' polarisation beyond it. The motion and its forces are only those within the cell. By the forces that set off that motion, the phonons' mean energy is 82 meV, and so the Huang–Rhys factor is 52. The two states' parabolas cross 0.00 eV up, which is the classical barrier to capture without light. Any error in HSE06's gap passes into these energies. Stiff modes rule the phonons' mean energy, and far softer ones may rule the atoms' motion, so that Huang–Rhys factor can't be trusted. The electron is taken from its band's edge, though by this method it first traps itself in this crystal, by 1.10 eV, which would lower the zero-phonon line by as much. In our tests in GaN, this method's emission peaks were 0.15 to 0.9 eV too low.", "This method gives each carrier all of its band edge's move from r²SCAN to HSE06, or none of it, though a carrier may really take a part. Carriers that several atoms near the defect share are given none, which may leave the calculated state too low at a charge of +3 and +2. So the energy at a charge of +3 turns on that, and isn't settled.", "These numbers aren't settled, and are only for information. The charges that came out stable are +2, +1, −1, −2 and −3. With the Fermi level at the valence-band top, the formation energy came out at 0.55 eV at a charge of +3.", "F₂ and O₂ are taken as no richer than at 1000 K and 1 bar, and all else is at 0 K. With the Fermi level less than 2.76 eV below the conduction-band bottom its energy is below zero, so it would form until it had pushed the Fermi level back.", "The size correction reaches 2.7 eV, so the energy at a charge of −3 is less sure. Only the nearest neighbours are listed, so longer bonds may be left out. HSE06 often makes so wide a gap too narrow, by a few tenths of an eV or, in the widest, by over 2 eV, so levels may lie further from one edge or both than is given, and one just inside the true gap may be missed. The edges' error also passes into the formation energies of charged states, and of those with a shallow or localised carrier."], "on_the_method": {"known_error": "This sort of defect wasn't checked systematically, but donors' levels deeper than 0.1 eV were 0.4 eV from measured ones on average, and anion vacancies' 0.6 eV; formation energies were 0.5 eV off for Schottky and Frenkel pairs, nearly all in halides, and a like calculation of neutral oxygen vacancies was 0.8 eV off."}}, "run_times": {"this_property": ["Our DFT code, r²SCAN single point (16 atoms, 75 k-points): 14 s on 4 vCPUs (Intel Xeon).", "Our DFT code, HSE06 single point with band energies (16 atoms, 32 k-points, bands at 2 k-points): 30 s on 16 vCPUs (Intel Xeon).", "Our DFT code, r²SCAN single point with band energies (16 atoms, 108 k-points, bands at 4 k-points): 19 s on 4 vCPUs (Intel Xeon).", "Our DFT code, r²SCAN DFPT Γ-point phonons, permittivity and Born charges with their ground state (16 atoms, 75 k-points, further k-points of its own for the field's response): 27 s on 16 vCPUs (AMD EPYC).", "pydefect, finite-size charge corrections, 41 runs: 1 to 4 s each on 4 vCPUs, summing to 82 s.", "Our DFT code, r²SCAN relaxation of a supercell's atoms, to compare its spins, 2 runs (63 atoms, 1 k-point, 4 steps): 76 s and 2.5 min (spin-polarised) on 4 vCPUs (Intel Xeon).", "Its runs, timed or not, include those on the perfect crystal, and any on an element, but not those behind its hull of competing phases."]}}